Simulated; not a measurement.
{"formula": "Sr2Ir3PdGa4", "space_group": "P-4m2", "property": "plasma frequency and Fermi velocity", "method": {"name": "r²SCAN", "program": "The DFT code and BoltzTraP2 26.3.1", "known_error": "In our tests on 28 metals, its plasma frequencies missed the measured ones by 13% in the median and were mostly too high, most of all in the magnets Fe and FeSn, at 1.7 and 2.6 times the measured."}, "notes": ["BoltzTraP2 interpolated the bands from 126 irreducible k-points. The sums over the Fermi surface are at 300 K, without spin–orbit coupling. The plasma frequency is Drude's, unscreened. All electrons are taken to have one mean free path λ, which isn't calculated. Correlations that make electrons heavier are left out."], "values": {"plasma_frequency_eV": 3.7, "rms_fermi_velocity_1e5_m_per_s": 5.14, "resistivity_times_mean_free_path_1e-16_ohm_m2": 19.3, "lowest_plasma_frequency_eV": 3.07, "highest_plasma_frequency_eV": 3.97, "resistivity_times_mean_free_path_along_best_axis_1e-16_ohm_m2": 16.5, "resistivity_times_mean_free_path_along_worst_axis_1e-16_ohm_m2": 29.1}, "structure": {"cell": {"a": 4.317, "c": 10.263}, "sites": [["Sr", "2g", 0, 0.5, 0.2476], ["Ir", "1a", 0, 0, 0], ["Ir", "2g", 0, 0.5, 0.6278], ["Pd", "1b", 0.5, 0.5, 0], ["Ga", "1c", 0.5, 0.5, 0.5], ["Ga", "1d", 0, 0, 0.5], ["Ga", "2g", 0, 0.5, 0.8733]], "relaxed_in": "r²SCAN", "starting_structure": "a calculated one from the Alexandria database"}, "ground_state": {"method": "r²SCAN", "program": "dft", "energy_above_hull_meV_per_atom": 23, "magnetic_order": "none"}, "notes_on_the_results": {"notes": ["The plasma frequency is 3.97 eV in the ab plane and 3.07 along c, with a root mean square of 3.70. On their own k-mesh, these sums have 0.38 states per eV and atom at the Fermi level.", "The resistivity times λ is 16.5 × 10⁻¹⁶ Ω m² in the ab plane and 29.1 along c, with a harmonic mean of 19.3."]}, "run_times": {"this_property": ["r²SCAN single point with band energies (10 atoms, 256 k-points, bands at 50 k-points): 32 s on 4 vCPUs (AMD EPYC).", "r²SCAN single point with band energies, 2 runs (10 atoms, 256 k-points): 18 s (bands at 126 k-points) and 37 s (bands at 320 k-points) on 16 vCPUs (AMD EPYC).", "BoltzTraP2, band interpolation and Boltzmann transport, 2 runs (10 atoms, 10 bands): 4 s (50 irreducible k-points) and 4 s (126 irreducible k-points) on 4 vCPUs (Intel Xeon).", "Together these used 17 vCPU-minutes."]}}